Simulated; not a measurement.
{"formula": "Pt8Ga2Sn", "space_group": "C2/m", "property": "relaxed structure and formation energy", "method": {"name": "r²SCAN", "program": "our DFT code", "known_error": "On alloys and other crystals with few anions or none in our tests, it missed measured formation enthalpies by 0.05 eV per atom and volumes by 1.5% on average. Its competing phases and elements may have used any of our builds. Put on one zero, their energies agreed within 0.13 meV per atom in nine of ten, but about one magnetic run in fifty ended in another state."}, "notes": ["A learned potential took the relaxation's first steps, and DFT finished it. No distortion of lower symmetry was looked for, except any that an order of spins or orbitals brings, so the crystal may be unstable against one.", "The values with spin–orbit coupling rest on a further run, with no atom moved. All the others leave it out. In our tests on six compounds, our DFT code and VASP differed by 0.01 eV per atom on average in the coupling's effect on the formation energy.", "The hull is built from a list of measured and predicted phases of these elements, in the same method. Most of those were relaxed by a learned potential and then loosely by DFT, which in a few left the potential's cell as it was.", "In our tests the cohesive energies of 22 transition metals missed by 0.4 eV per atom on average, and a compound carries its elements' errors in proportion.", "The states at the Fermi level are averaged over about 0.1 eV.", "A label such as Pt1 counts that element's sites, in the structure's order.", "The formation energy is relative to fcc Pt, α-Ga and grey Sn.", "Our list of phases has no other structure of this formula, so none was compared.", "r²SCAN puts grey tin, the reference for Sn, about 0.1 eV per atom too far below white tin, the metal (against the real difference in Mehl et al., arXiv:2010.07168). So a metal's formation energy can be about 0.1 eV too high for each Sn atom, as our fit to measured intermetallics also finds, with a wide scatter. That changes its energy above the hull only where elemental Sn is a competing phase."], "structure": {"cell": {"a": 14.274, "b": 3.955, "c": 6.397, "beta": 106.72}, "sites": [["Pt", "4i", 0.0957, 0, 0.4794], ["Pt", "4i", 0.1759, 0, 0.9398], ["Pt", "4i", 0.3327, 0, 0.7403], ["Pt", "4i", 0.4641, 0, 0.2647], ["Ga", "4i", 0.2903, 0, 0.3273], ["Sn", "2a", 0, 0, 0]], "relaxed_in": "r²SCAN", "before_relaxation": {"source": "a calculated one from the Alexandria database", "space_group": "C2/m", "cell": {"a": 14.41, "b": 4.021, "c": 6.392, "beta": 107}, "sites": [["Pt", "4i", 0.0944, 0, 0.4729], ["Pt", "4i", 0.1764, 0, 0.9378], ["Pt", "4i", 0.3352, 0, 0.7488], ["Pt", "4i", 0.4613, 0, 0.2655], ["Ga", "4i", 0.2887, 0, 0.3325], ["Sn", "2a", 0, 0, 0]]}}, "values": {"formation_energy_eV_per_atom": -0.391, "energy_above_hull_meV_per_atom": 84, "cohesive_energy_eV_per_atom": 5.34, "band_gap_eV": 0.0, "states_at_fermi_level_per_eV_per_atom": 0.47, "unenhanced_sommerfeld_coefficient_mJ_per_K2_per_mol_of_atoms": 1.11, "density_g_per_cm3": 17.47, "volume_Å3_per_atom": 15.72, "magnetic_order": "none", "formation_energy_with_spin_orbit_eV_per_atom": -0.354, "band_gap_with_spin_orbit_eV": 0.0, "states_at_fermi_level_with_spin_orbit_per_eV_per_atom": 0.46, "dimensions_of_bonding": 3, "is_polar": false, "nearest_neighbours_Å": {"Pt–Ga": 2.54, "Pt–Sn": 2.65}, "neighbours": {"Pt1": "3 Ga (2 at 2.63 and 1 at 3.20 Å), 8 Pt at 2.79 to 2.85 Å and 1 Sn at 2.98 Å", "Pt2": "3 Ga (1 at 2.55 and 2 at 2.74 Å), 1 Sn at 2.65 Å and 8 Pt at 2.84 to 2.88 Å [cuboctahedron]", "Pt3": "3 Ga (1 at 2.54 and 2 at 2.60 Å), 8 Pt (6 at 2.79 to 2.91 and 2 at 3.31 to 3.34 Å) and 2 Sn at 3.18 Å", "Pt4": "1 Ga at 2.62 Å, 2 Sn at 2.75 Å and 9 Pt (8 at 2.80 to 2.91 and 1 at 3.34 Å)", "Ga": "10 Pt (9 at 2.54 to 2.74 and 1 at 3.20 Å)", "Sn": "12 Pt at 2.65 to 3.18 Å [distorted cuboctahedron]"}, "shortest_distances_of_other_pairs_Å": {"Ga–Ga": 3.4, "Sn–Sn": 3.95}, "lowest_mixture_of_other_formulas": [{"formula": "Pt3Ga", "space_group": "P4/mbm", "share_of_atoms": 0.667, "formation_energy_eV_per_atom": -0.48, "structure_is_from": "the Materials Project"}, {"formula": "Pt12GaSn3", "space_group": "P4/mmm", "share_of_atoms": 0.242, "formation_energy_eV_per_atom": -0.415, "structure_is_from": "Alexandria"}, {"formula": "PtSn", "space_group": "P6_3/mmc", "share_of_atoms": 0.091, "formation_energy_eV_per_atom": -0.607, "structure_is_from": "the Materials Project"}], "energy_above_that_mixture_meV_per_atom": 84}, "notes_on_the_results": {"notes": ["No lower state came from starting with parallel spins."]}, "run_times": {"relaxation_and_ground_state": ["The learned potential PET-MAD, first guess at the structure, which DFT may not use (11 atoms): 13 s on 4 vCPUs (AMD EPYC).", "Our DFT code, r²SCAN single point, 2 runs (11 atoms): 23 s (200 k-points, light settings) and 28 s (72 k-points, spin-polarised) on 4 vCPUs (Intel Xeon).", "Our DFT code, r²SCAN single point, 3 runs (11 atoms): from 8 s (200 k-points, spin-polarised, light settings) to 16 s (560 k-points) on 16 vCPUs (Intel Xeon), summing to 36 s.", "Our DFT code, r²SCAN relaxation (11 atoms, 243 k-points, 7 steps): 22 s on 16 vCPUs (Intel Xeon).", "Our DFT code, r²SCAN single point with band energies (11 atoms, 270 k-points, bands at 348 k-points): 13 s on 16 vCPUs (AMD EPYC).", "Our DFT code, r²SCAN single point with density of states (11 atoms, 120 k-points, 960-point k-mesh for the density of states): 17 s on 16 vCPUs (Intel Xeon).", "Our DFT code, r²SCAN+SOC single point with density of states (11 atoms, 120 k-points, 960-point k-mesh for the density of states): 59 s on 16 vCPUs (Intel Xeon).", "Together these used 43 vCPU-minutes."]}}